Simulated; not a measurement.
{"formula": "Ir2MnAl", "space_group": "P4/mmm", "property": "relaxed structure and formation energy", "method": {"name": "r²SCAN", "program": "our DFT code", "known_error": "On magnetic metals in our tests, it missed measured formation enthalpies by 0.08 eV per atom and volumes by 2% on average. Its competing phases and elements may have used any of our builds. Put on one zero, their energies agreed within 0.13 meV per atom in nine of ten, but about one magnetic run in fifty ended in another state."}, "notes": ["A learned potential took the relaxation's first steps, and DFT finished it. No distortion of lower symmetry was looked for, except any that an order of spins or orbitals brings, so the crystal may be unstable against one.", "The values with spin–orbit coupling rest on a further run, with no atom moved and the spins started along c. All the others leave it out. In our tests on six compounds, our DFT code and VASP differed by 0.01 eV per atom on average in the coupling's effect on the formation energy.", "The hull is built from a list of measured and predicted phases of these elements, in the same method. Most of those were relaxed by a learned potential and then loosely by DFT, which in a few left the potential's cell as it was.", "In our tests the cohesive energies of 22 transition metals missed by 0.4 eV per atom on average, and a compound carries its elements' errors in proportion.", "The states at the Fermi level are averaged over about 0.1 eV.", "The formation energy is relative to fcc Ir, antiferromagnetic δ-Mn (lower in r²SCAN than its usual form) and fcc Al.", "r²SCAN can give a metal moments that are too large, or that the real one lacks, and can choose the wrong order."], "caution": "Some of these results are doubtful; see the notes after them.", "values": {"formation_energy_eV_per_atom": -0.746, "energy_above_hull_meV_per_atom": 21, "cohesive_energy_eV_per_atom": 6.01, "band_gap_eV": 0.0, "states_at_fermi_level_per_eV_per_atom": 0.33, "unenhanced_sommerfeld_coefficient_mJ_per_K2_per_mol_of_atoms": 0.79, "density_g_per_cm3": 14.19, "volume_Å3_per_atom": 13.64, "magnetic_order": "antiferromagnetic", "kind_of_order_is_decided_in_this_method": false, "net_moment_μB_per_formula_unit": 0.0, "formation_energy_with_spin_orbit_eV_per_atom": -0.724, "band_gap_with_spin_orbit_eV": 0.0, "states_at_fermi_level_with_spin_orbit_per_eV_per_atom": 0.36, "dimensions_of_bonding": 3, "is_polar": false, "nearest_neighbours_Å": {"Ir–Al": 2.61, "Ir–Mn": 2.61}, "neighbours": {"Ir": "4 Mn at 2.61 Å, 4 Al at 2.61 Å and 6 Ir (2 at 2.99 and 4 at 3.02 Å)", "Mn": "8 Ir at 2.61 Å, 2 Mn at 2.99 Å and 4 Al at 3.02 Å", "Al": "8 Ir at 2.61 Å, 2 Al at 2.99 Å and 4 Mn at 3.02 Å"}, "lowest_mixture_of_other_formulas": [{"formula": "MnIr3Al2", "space_group": "P-3m1", "share_of_atoms": 0.75, "formation_energy_eV_per_atom": -0.866, "structure_is_by_analogy": true}, {"formula": "MnIr", "space_group": "P4/mmm", "share_of_atoms": 0.25, "formation_energy_eV_per_atom": -0.471, "structure_is_by_analogy": true}], "energy_above_that_mixture_meV_per_atom": 21}, "structure": {"cell": {"a": 4.274, "c": 2.987}, "sites": [["Ir", "2e", 0, 0.5, 0.5], ["Mn", "1a", 0, 0, 0], ["Al", "1c", 0.5, 0.5, 0]], "relaxed_in": "r²SCAN", "before_relaxation": {"source": "a calculated one from the Open Quantum Materials Database", "space_group": "P4/mmm", "cell": {"a": 4.264, "c": 3.041}, "sites": [["Ir", "2e", 0, 0.5, 0.5], ["Mn", "1a", 0, 0, 0], ["Al", "1c", 0.5, 0.5, 0]]}}, "notes_on_the_results": {"notes": ["Another structure of this formula, one from the Materials Project in space group Fm-3m, lies 4 meV per atom below the crystal, which counts as a tie, and has nearly the same volume.", "The magnetic order is undecided, since the lowest states are too close to rank with confidence."]}, "run_times": {"relaxation_and_ground_state": ["The learned potential PET-OMat, first guess at the structure, which DFT may not use (4 atoms): 7 s on 4 vCPUs (Intel Xeon).", "Our DFT code, r²SCAN single point, 12 runs (spin-polarised): from 6 s (4 atoms, 588 k-points, light settings) to 25 s (16 atoms, 147 k-points, light settings) on 4 vCPUs (Intel Xeon), summing to 2.5 min.", "Our DFT code, r²SCAN single point, 5 runs (spin-polarised): from 5 s (8 atoms, 800 k-points) to 31 s (16 atoms, 1,024 k-points) on 16 vCPUs, summing to 76 s.", "Our DFT code, r²SCAN relaxation (4 atoms, 686 k-points, spin-polarised, 5 steps): 19 s on 4 vCPUs (Intel Xeon).", "Our DFT code, r²SCAN relaxation, 7 runs (spin-polarised): from 6 s (8 atoms, 324 k-points, 4 steps) to 33 s (16 atoms, 196 k-points, 5 steps) on 16 vCPUs, summing to 2.0 min.", "Our DFT code, r²SCAN single point with band energies (16 atoms, 1,024 k-points, bands at 121 k-points, spin-polarised): 22 s on 16 vCPUs (AMD EPYC).", "Our DFT code, r²SCAN single point with density of states (16 atoms, 147 k-points, 1,176-point k-mesh for the density of states, spin-polarised): 11 s on 16 vCPUs (AMD EPYC).", "Our DFT code, r²SCAN+SOC single point with density of states (16 atoms, 147 k-points, 1,176-point k-mesh for the density of states): 72 s on 16 vCPUs (Intel Xeon).", "Together these used 92 vCPU-minutes."]}}